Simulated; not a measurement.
{"formula": "Pd12Cu3Ga", "space_group": "P4/mmm", "property": "magnetic ground state among collinear orders", "method": {"name": "r²SCAN", "program": "dft", "known_error": "On metals with no moment on V to Ni or in an f shell in our tests, it told rightly whether a magnet has a net moment or is an antiferromagnet in 4 of 7, gave moments to 7 of 18 that have no magnetic order, and made weak magnets' moments several times too large. Its competing phases and elements may have used any of our builds. Put on one zero, their energies agreed within 0.13 meV per atom in nine of ten, but about one magnetic run in fifty ended in another state."}, "values": {"magnetic_order": "none", "kind_of_order_is_decided_in_this_method": true, "net_moment_μB_per_formula_unit": 0.0}, "structure": {"cell": {"a": 3.859, "c": 15.317}, "sites": [["Pd", "1a", 0, 0, 0], ["Pd", "1b", 0, 0, 0.5], ["Pd", "2g", 0, 0, 0.2483], ["Pd", "4i", 0, 0.5, 0.1241], ["Pd", "4i", 0, 0.5, 0.3738], ["Cu", "1c", 0.5, 0.5, 0], ["Cu", "2h", 0.5, 0.5, 0.249], ["Ga", "1d", 0.5, 0.5, 0.5]], "relaxed_in": "r²SCAN", "starting_structure": "a calculated one from the Alexandria database"}, "ground_state": {"method": "r²SCAN", "program": "dft", "energy_above_hull_meV_per_atom": 27}, "notes_on_the_results": {"notes": ["No lower state came from starting with parallel or opposed spins. The first, coarse run had moments, which died in the relaxation."]}}